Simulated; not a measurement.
{"formula": "FeAlW2O8", "space_group": "P-1", "property": "electric field gradients and quadrupole couplings", "method": {"name": "r²SCAN+U (U = 2.5 eV on Fe and 3 eV on W)", "program": "dft", "known_error": "In our tests on 74 crystals, none a known magnet or with a U, 83 quadrupole couplings lay typically 10% from the measured ones, but small ones can be far off, and in four salts with nearly degenerate d orbitals Fe's Mössbauer splittings were mostly 1.6 to 3 times too large."}, "notes": ["The gradients are for atoms at rest. Vzz is the tensor's principal value of largest size. A coupling is the size of eQVzz/h, for the isotope's tabulated quadrupole moment Q (Stone, IAEA, INDC(NDS)-0833, 2021). A site's number counts its element's sites in the structure's order.", "Spin–orbit coupling is left out, which can move the gradients at and beside W. In our tests it moved some heavy elements' by next to nothing, and Bi's in Bi₂Se₃ by over half.", "We haven't compared a gradient at W1 and W2 with measurement, so the known error doesn't cover it.", "The gradients are those of the magnetic state, whose order, uneven filling of the orbitals or slight distortion can give a site a gradient or an asymmetry that the structure's symmetry forbids. Where it makes a site's atoms differ, the largest is given. An NQR line leaves out the hyperfine field of that order, which would split it.", "The remaining notes are on the crystal's structure and ground state.", "The gap in r²SCAN+U may be too narrow, but a U on Mo or W can also open a gap in a crystal that is really a metal.", "The magnetic orders were compared without spin–orbit coupling, which is strong on W, and can change which is lowest.", "r²SCAN+U can choose the wrong magnetic order, or give one to a crystal that really has none.", "With a U, an order of the d orbitals can distort a crystal far more than it really does."], "caution": "The crystal's structure or ground state is in some doubt; see the notes after the results.", "values": {"sites": {"Fe": {"Vzz_1e21_V_per_m2": -2.96, "asymmetry": 0.79}, "Al": {"Vzz_1e21_V_per_m2": 1.21, "asymmetry": 0.25, "Vzz_axis": "towards a neighbouring O", "isotope": "27Al", "quadrupole_coupling_size_MHz": 4.3, "highest_NQR_line_MHz": 1.27}, "W1": {"Vzz_1e21_V_per_m2": 9.84, "asymmetry": 0.2}, "W2": {"Vzz_1e21_V_per_m2": 8.36, "asymmetry": 0.18}, "O1": {"Vzz_1e21_V_per_m2": -5.0, "asymmetry": 0.61, "isotope": "17O", "quadrupole_coupling_size_MHz": 3.09, "highest_NQR_line_MHz": 0.874}, "O2": {"Vzz_1e21_V_per_m2": -5.95, "asymmetry": 0.49, "isotope": "17O", "quadrupole_coupling_size_MHz": 3.68, "highest_NQR_line_MHz": 1.06}, "O3": {"Vzz_1e21_V_per_m2": -6.21, "asymmetry": 0.41, "isotope": "17O", "quadrupole_coupling_size_MHz": 3.85, "highest_NQR_line_MHz": 1.12}, "O4": {"Vzz_1e21_V_per_m2": -4.59, "asymmetry": 0.54, "isotope": "17O", "quadrupole_coupling_size_MHz": 2.84, "highest_NQR_line_MHz": 0.812}, "O5": {"Vzz_1e21_V_per_m2": -2.78, "asymmetry": 0.1, "isotope": "17O", "quadrupole_coupling_size_MHz": 1.72, "highest_NQR_line_MHz": 0.515}, "O6": {"Vzz_1e21_V_per_m2": -4.46, "asymmetry": 0.33, "isotope": "17O", "quadrupole_coupling_size_MHz": 2.76, "highest_NQR_line_MHz": 0.81}, "O7": {"Vzz_1e21_V_per_m2": -5.0, "asymmetry": 0.38, "isotope": "17O", "quadrupole_coupling_size_MHz": 3.1, "highest_NQR_line_MHz": 0.904}, "O8": {"Vzz_1e21_V_per_m2": -3.3, "asymmetry": 0.11, "isotope": "17O", "quadrupole_coupling_size_MHz": 2.04, "highest_NQR_line_MHz": 0.612}}}, "structure": {"cell": {"a": 5.024, "b": 5.481, "c": 9.075, "alpha": 89.91, "beta": 89.42, "gamma": 88.92}, "sites": [["Fe", "2i", 0.2389, 0.3471, 0.249], ["Al", "2i", 0.2458, 0.3412, 0.7486], ["W", "2i", 0.2553, 0.8311, 0.4993], ["W", "2i", 0.2577, 0.8322, 0.0006], ["O", "2i", 0.0719, 0.6328, 0.1409], ["O", "2i", 0.088, 0.1213, 0.1088], ["O", "2i", 0.0944, 0.1162, 0.6129], ["O", "2i", 0.0965, 0.6059, 0.636], ["O", "2i", 0.3978, 0.6137, 0.8667], ["O", "2i", 0.4163, 0.1227, 0.8806], ["O", "2i", 0.4225, 0.1235, 0.3857], ["O", "2i", 0.4272, 0.6376, 0.3613]], "relaxed_in": "r²SCAN+U (U = 2.5 eV on Fe and 3 eV on W)", "starting_structure": "a calculated one from the Materials Project"}, "ground_state": {"method": "r²SCAN+U", "program": "dft", "energy_above_hull_meV_per_atom": 74, "magnetic_order": "antiferromagnetic"}, "notes_on_the_results": {"notes": ["By Löwdin's projections, Al's p orbital along the axis of Vzz holds 0.43 electrons, and the two across it 0.44 each on average. These counts move charge from anions to cations, so they compare only between sites with like neighbours, and to about 0.03 electron. In our tests an imbalance of under 0.2 electron followed the gradient poorly.", "The remaining notes are on the crystal's structure and ground state.", "The crystal's relaxation began in space group P2/c with 24 atoms in the primitive cell, and didn't keep that symmetry.", "The electrons with a U may settle in several states, and this is the lowest that a search found in this cell.", "A U works against bonds between atoms of Mo or W, and favours moments in their place. In this crystal, atoms of Mo or W have moments, and their polyhedra share edges or faces. Not all such neighbours really bond. But if these do, their moments, their couplings and the gap may be false, and a form with shorter bonds may be more stable. An oxide may also seem much more stable than it is: of 36 with such moments, the U lowered the energy above the hull in 28, and by over 100 meV per atom in 11."]}, "run_times": {"this_property": ["r²SCAN+U single point with electric field gradients (48 atoms, 96 k-points, spin-polarised): 1.7 min on 16 vCPUs (AMD EPYC).", "r²SCAN+U single point (48 atoms, 96 k-points, spin-polarised): 2.2 min on 16 vCPUs (AMD EPYC).", "Together these used 62 vCPU-minutes."]}}